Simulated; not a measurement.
{"property": "hyperfine couplings of a paramagnetic defect, as ESR and ENDOR would see them", "host": "cubic BN", "formula": "BN", "defect": "Mn on a site of B", "symbol": "Mn_B", "charge": -1, "spin_S": "5/2", "method": "Every coupling is calculated by DFT, and not measured, in the plane-wave PAW program VASP 6.6.1 (a patched build), with the tensors as in Szász, Hornos, Marsman and Gali (Phys. Rev. B 88, 075202). Each is under its method's name: the screened hybrid HSE06; DD-PBE0, an unscreened hybrid with a share of 1/ε∞ = 0.224 of exact exchange (with ε∞ from r²SCAN in our DFT code); the meta-GGA r²SCAN; or the GGA PBEsol. With less exact exchange a trapped carrier tends to spread further. The cell has 216 sites, on r²SCAN's lattice from our DFT code, with the Γ point alone, a cutoff of 400 eV and the PAW files B, Mn_pv and N. The starting structure and the spin came from an earlier search over sites, shapes and spins, in r²SCAN and HSE06 in our DFT code. HSE06 relaxed it at that spin, aiming at forces under 0.05 eV/Å. Each method was then made self-consistent at that one structure and spin, from HSE06's orbitals. The contact term includes VASP's perturbative term for the core's polarisation at B, Mn and N, which VASP finds with a GGA's potential in every method. No zero-field splitting is given, since this method can't give one for spins on heavier atoms or on separate anions. The calculation is scalar-relativistic, with no spin–orbit coupling, and so has no g shift and no orbital term. It has no vibrations either. Nuclear spins, moments and abundances are from EasySpin's table, after Stone (IAEA INDC(NDS)-0658 and 0650).", "lab_check": "For transition-metal guests' own nuclei, the method missed its check against 28 measured couplings: HSE06's median error in a coupling's size was 39%, with 8 within 30%. DD-PBE0's was 39%, r²SCAN's 51% and PBEsol's 48%. Even the 16 d³ and d⁵ ions of V to Fe, which have little orbital moment, were all too small in size in HSE06, by 30 to 57%. The 5 d⁷ and d⁸ ions of Co, Ni and Cu, whose orbital term is left out, were all too large, by 15 to 216%. For nuclei other than transition-metal guests' own, the method passed its check against 73 measured couplings of 45 centres: HSE06's median error in a coupling's size was 7%, with 65 within 30%. DD-PBE0's was 7%, r²SCAN's 10% and PBEsol's 19%. HSE06's median error in 16 measured quadrupole couplings' sizes was 8%, and 58 of 71 centres had the point group of their source's model. Signs weren't checked, and many of the measured values were read from abstracts or from others' tables. Another 8 measured centres have no finished calculation.", "known_error": "In tests in HSE06 on a few centres, the largest coupling of the atom with the most spin changed by up to 7% in a cell twice as large (5 centres, in SiC, AlN, Si₃N₄ and HfO₂), by up to 3% with a higher cutoff and finer grids (9 centres), and by under 1% when relaxed further (10). In the first two of those tests, weaker couplings changed by up to 11% and 6%. All of those were at the Γ point. For five more centres in smaller cells of InGaZnO₄, In₂O₃ and ZnO, three of them at a mean-value point, the higher cutoff and finer grids changed none by over 4%. In narrower gaps the spin reaches further, and the errors are larger: for Se⁺ in Si, in PBEsol, 512 sites on a mesh changed the nearest Si's coupling by about 20%, and a weaker one by over a factor of two. Each PAW file was tested on a few small radicals or free ions, against all-electron X2C in PySCF in the same functional, with the coupling's operator by our own code. Each isotope below has VASP's error in a for the worst test with s-like spin, and for the worst with pure p or d spin, whose a comes from polarisation alone, where there was such a test. Those errors are percentages of the all-electron HSE06 value, and a positive one lies on the side away from zero. With p or d spin, much of r²SCAN's and PBEsol's difference from HSE06 in a is this error in the core's treatment, so b and the atoms' spins compare the functionals more fairly. The field gradients weren't tested in that way. Quadrupole couplings of B, Zn, Ga, Ge and In may be somewhat off. Searching 47 defects again, with three times the random moves, found a state that was over 0.1 eV lower at 5 of their 154 stable charges (3%), all in oxides.", "definitions": "Couplings are for H = S·A·I, with the state's whole spin S, and include the sign of the isotope's magnetic moment. The isotropic part a is the contact term. The axial part b is half of the dipolar principal value of largest size, so an axial tensor has a + 2b along its axis and a − b across it. At g = 2, 28.0 MHz splits a line by 1 mT. Vzz is the electric field gradient's principal value of largest size, and η is |Vxx − Vyy|/|Vzz|. In the methods other than HSE06, b and Vzz are from the principal values whose axes lie nearest to HSE06's. An atom's spin is the net spin, in electrons, of all the space that is nearer to it than to any other atom, so a vacancy's is shared among its neighbours. The parts by angular momentum are those within its PAW sphere, which misses much of a diffuse orbital and can take in some of a neighbour's. Places are in Å from the defect's middle. They and the axes are in the Cartesian frame of the primitive cell below. A small v is a vacancy.", "notes": ["Spin lies in the d shell of Mn. Except in high-spin d⁵ and octahedral d³, the missing orbital term can change its couplings by up to a factor of three, or even their sign."], "structure_in_HSE06": {"in_words": "One Mn lies on a 4-fold site of B, with 4 N at 1.86 Å.", "atoms_as_element_x_y_z_spin": ["Mn 0.00 0.00 0.00 4.21", "N -1.07 -1.07 1.07 0.09", "N 1.07 -1.07 -1.07 0.09", "N 1.07 1.07 1.07 0.09", "N -1.07 1.07 -1.07 0.09"]}, "spin_on_all_atoms_by_element": {"HSE06": {"B": 0.25, "Mn": 4.21, "N": 0.54}, "DD-PBE0": {"B": 0.26, "Mn": 4.18, "N": 0.56}, "r²SCAN": {"B": 0.28, "Mn": 4.08, "N": 0.64}, "PBEsol": {"B": 0.37, "Mn": 3.88, "N": 0.75}}, "isotopes": {"⁵⁵Mn": {"I": "5/2", "γ/2π_MHz/T": 10.529, "Q_barn": 0.33, "natural_abundance_percent": 100.0, "tests_on_radicals": {"with pure d spin": {"all_electron_a_in_HSE06_MHz": -291, "VASP's_error_percent": {"HSE06": -9, "r²SCAN": 13, "PBEsol": 0}}}}, "¹¹B": {"I": "3/2", "γ/2π_MHz/T": 13.663, "Q_barn": 0.04059, "natural_abundance_percent": 80.1, "tests_on_radicals": {"with s-like spin": {"all_electron_a_in_HSE06_MHz": 375, "VASP's_error_percent": {"HSE06": 1, "r²SCAN": 2, "PBEsol": 4}}, "with pure p spin": {"all_electron_a_in_HSE06_MHz": -22.0, "VASP's_error_percent": {"HSE06": 99, "r²SCAN": -81, "PBEsol": 5}}, "VASP's_error_in_b_in_HSE06_percent": 2}}, "¹⁴N": {"I": "1", "γ/2π_MHz/T": 3.078, "Q_barn": 0.02044, "natural_abundance_percent": 99.632, "tests_on_radicals": {"with s-like spin": {"all_electron_a_in_HSE06_MHz": 127, "VASP's_error_percent": {"HSE06": 2, "r²SCAN": 13, "PBEsol": 5}}, "with pure p spin": {"all_electron_a_in_HSE06_MHz": 26.2, "VASP's_error_percent": {"HSE06": 6, "r²SCAN": 67, "PBEsol": 22}}, "VASP's_error_in_b_in_HSE06_percent": 3}}}, "about_the_shells": "No symmetry was imposed on the runs. The approximate point group has those of the crystal's operations that keep the nearby atoms within 0.07 Å (0.2 Å in a flexible network, if its bonds match), and the main spins and their couplings within 15%, in HSE06 or on a mesh if one was run. Spins and tensors are averaged over it, since the supercell and its k-point often have less symmetry than the defect. Where they split like nuclei by more than that, the group found is too low. A shell is the nuclei of one element that lie about as far from the defect's middle and whose principal values match within about 5% of the largest, by symmetry or by chance. Its values are their mean, and its place, neighbours and axis are those of one of them. Only the defect's own atoms, those with the most spin and the most strongly coupled are given, and none that lies nearly as close to the defect's image in the next cell. The values are for one frozen structure, whose spin can be gathered on fewer atoms than ESR finds. A real centre that hops or tunnels between like distortions shows their average, and one on another of the host's sites may differ.", "approximate_point_group": "Td", "shells": [{"nucleus": "⁵⁵Mn", "count": 1, "role": "the defect's own and the one with the most spin in HSE06", "place_Å": "0.00 0.00 0.00", "neighbours": "4 N at 1.86 Å", "spin_on_each_atom": {"HSE06": 4.207, "DD-PBE0": 4.183, "r²SCAN": 4.076, "PBEsol": 3.881}, "spin_in_its_sphere_in_HSE06": {"s": 0.026, "p": 0.15, "d": 3.973}, "isotropic_a_MHz": {"HSE06": -81.9, "DD-PBE0": -82.0, "r²SCAN": -55.2, "PBEsol": -65.7}, "core's_part_of_a_in_HSE06_MHz": -199, "axial_b_MHz": {"HSE06": 0.0, "DD-PBE0": 0.0, "r²SCAN": 0.0, "PBEsol": 0.0}, "principal_values_in_HSE06_MHz": [-81.9, -81.9, -81.9], "quadrupole_coupling_eQVzz/h_MHz": {"HSE06": 0.0, "DD-PBE0": 0.0, "r²SCAN": 0.0, "PBEsol": 0.0}}, {"nucleus": "¹¹B", "count": 12, "place_Å": "-1.84 -1.84 0.03", "from_the_nearest_atom_with_the_most_spin_Å": 2.6, "neighbours": "4 N at 1.50 to 1.59 Å", "spin_on_each_atom": {"HSE06": 0.018, "DD-PBE0": 0.019, "r²SCAN": 0.02, "PBEsol": 0.024}, "spin_in_its_sphere_in_HSE06": {"s": 0.002, "p": 0.003}, "isotropic_a_MHz": {"HSE06": 2.22, "DD-PBE0": 2.25, "r²SCAN": 2.38, "PBEsol": 2.48}, "core's_part_of_a_in_HSE06_MHz": -0.03, "axial_b_MHz": {"HSE06": 1.26, "DD-PBE0": 1.26, "r²SCAN": 1.23, "PBEsol": 1.2}, "principal_values_in_HSE06_MHz": [4.75, 1.08, 0.83], "axis_of_b_in_HSE06": "0.71 0.71 0.05", "quadrupole_coupling_eQVzz/h_MHz": {"HSE06": -0.59, "DD-PBE0": -0.58, "r²SCAN": -0.58, "PBEsol": -0.52}, "η_in_HSE06": 0.59}, {"nucleus": "¹⁴N", "count": 4, "place_Å": "1.07 -1.07 -1.07", "from_the_nearest_atom_with_the_most_spin_Å": 1.86, "neighbours": "3 B at 1.50 Å and 1 Mn at 1.86 Å", "spin_on_each_atom": {"HSE06": 0.088, "DD-PBE0": 0.091, "r²SCAN": 0.105, "PBEsol": 0.121}, "spin_in_its_sphere_in_HSE06": {"s": -0.001, "p": 0.032}, "isotropic_a_MHz": {"HSE06": -0.63, "DD-PBE0": -0.62, "r²SCAN": 0.1, "PBEsol": -0.85}, "core's_part_of_a_in_HSE06_MHz": -0.63, "axial_b_MHz": {"HSE06": 0.75, "DD-PBE0": 0.77, "r²SCAN": 0.9, "PBEsol": 0.93}, "principal_values_in_HSE06_MHz": [-1.38, -1.38, 0.87], "axis_of_b_in_HSE06": "0.58 -0.58 -0.58", "quadrupole_coupling_eQVzz/h_MHz": {"HSE06": -2.74, "DD-PBE0": -2.72, "r²SCAN": -2.65, "PBEsol": -2.26}, "η_in_HSE06": 0.0}, {"nucleus": "¹⁴N", "count": 12, "place_Å": "-0.91 2.75 -2.75", "from_the_nearest_atom_with_the_most_spin_Å": 3.99, "neighbours": "4 B at 1.54 to 1.57 Å", "spin_on_each_atom": {"HSE06": 0.007, "DD-PBE0": 0.007, "r²SCAN": 0.009, "PBEsol": 0.01}, "spin_in_its_sphere_in_HSE06": {"s": 0.001, "p": 0.005}, "isotropic_a_MHz": {"HSE06": 0.88, "DD-PBE0": 0.9, "r²SCAN": 1.1, "PBEsol": 1.28}, "core's_part_of_a_in_HSE06_MHz": -0.06, "axial_b_MHz": {"HSE06": 0.15, "DD-PBE0": 0.16, "r²SCAN": 0.17, "PBEsol": 0.18}, "principal_values_in_HSE06_MHz": [1.18, 0.73, 0.71], "axis_of_b_in_HSE06": "0.28 -0.68 0.68", "quadrupole_coupling_eQVzz/h_MHz": {"HSE06": -0.54, "DD-PBE0": -0.54, "r²SCAN": -0.53, "PBEsol": -0.49}, "η_in_HSE06": 0.02}, {"nucleus": "¹¹B", "count": 6, "place_Å": "0.00 3.61 0.00", "from_the_nearest_atom_with_the_most_spin_Å": 3.61, "neighbours": "4 N at 1.56 to 1.57 Å", "spin_on_each_atom": {"HSE06": 0.001, "DD-PBE0": 0.001, "r²SCAN": 0.001, "PBEsol": 0.001}, "isotropic_a_MHz": {"HSE06": -0.05, "DD-PBE0": -0.05, "r²SCAN": -0.06, "PBEsol": -0.04}, "core's_part_of_a_in_HSE06_MHz": 0.0, "axial_b_MHz": {"HSE06": 0.54, "DD-PBE0": 0.54, "r²SCAN": 0.53, "PBEsol": 0.51}, "principal_values_in_HSE06_MHz": [1.03, -0.59, -0.58], "axis_of_b_in_HSE06": "0.00 1.00 0.00", "quadrupole_coupling_eQVzz/h_MHz": {"HSE06": -0.17, "DD-PBE0": -0.17, "r²SCAN": -0.18, "PBEsol": -0.17}}, {"nucleus": "¹⁴N", "count": 12, "place_Å": "-0.90 -2.71 -0.90", "from_the_nearest_atom_with_the_most_spin_Å": 3.0, "neighbours": "4 B at 1.56 to 1.59 Å", "spin_on_each_atom": {"HSE06": 0.007, "DD-PBE0": 0.007, "r²SCAN": 0.008, "PBEsol": 0.009}, "spin_in_its_sphere_in_HSE06": {"s": 0.001, "p": 0.004}, "isotropic_a_MHz": {"HSE06": 0.41, "DD-PBE0": 0.43, "r²SCAN": 0.53, "PBEsol": 0.62}, "core's_part_of_a_in_HSE06_MHz": -0.05, "axial_b_MHz": {"HSE06": 0.22, "DD-PBE0": 0.22, "r²SCAN": 0.22, "PBEsol": 0.21}, "principal_values_in_HSE06_MHz": [0.85, 0.2, 0.18], "axis_of_b_in_HSE06": "0.23 0.94 0.23", "quadrupole_coupling_eQVzz/h_MHz": {"HSE06": -0.2, "DD-PBE0": -0.2, "r²SCAN": -0.2, "PBEsol": -0.21}, "η_in_HSE06": 0.87}, {"nucleus": "¹¹B", "count": 12, "place_Å": "1.80 -3.61 1.80", "from_the_nearest_atom_with_the_most_spin_Å": 4.42, "neighbours": "4 N at 1.56 to 1.57 Å", "spin_on_each_atom": {"HSE06": 0.001, "DD-PBE0": 0.001, "r²SCAN": 0.001, "PBEsol": 0.002}, "isotropic_a_MHz": {"HSE06": 0.02, "DD-PBE0": 0.03, "r²SCAN": 0.05, "PBEsol": 0.05}, "core's_part_of_a_in_HSE06_MHz": -0.01, "axial_b_MHz": {"HSE06": 0.27, "DD-PBE0": 0.27, "r²SCAN": 0.26, "PBEsol": 0.26}, "principal_values_in_HSE06_MHz": [0.56, -0.28, -0.21], "axis_of_b_in_HSE06": "-0.38 0.84 -0.38", "quadrupole_coupling_eQVzz/h_MHz": {"HSE06": -0.14, "DD-PBE0": -0.14, "r²SCAN": -0.14, "PBEsol": -0.13}}, {"nucleus": "¹¹B", "count": 12, "place_Å": "-1.82 3.62 -1.82", "from_the_nearest_atom_with_the_most_spin_Å": 4.44, "neighbours": "4 N at 1.56 to 1.57 Å", "spin_on_each_atom": {"HSE06": 0.0, "DD-PBE0": 0.0, "r²SCAN": 0.0, "PBEsol": 0.001}, "isotropic_a_MHz": {"HSE06": -0.02, "DD-PBE0": -0.02, "r²SCAN": -0.03, "PBEsol": -0.01}, "core's_part_of_a_in_HSE06_MHz": 0.01, "axial_b_MHz": {"HSE06": 0.28, "DD-PBE0": 0.28, "r²SCAN": 0.28, "PBEsol": 0.27}, "principal_values_in_HSE06_MHz": [0.53, -0.32, -0.28], "axis_of_b_in_HSE06": "-0.35 0.87 -0.35", "quadrupole_coupling_eQVzz/h_MHz": {"HSE06": 0.07, "DD-PBE0": 0.07, "r²SCAN": 0.08, "PBEsol": 0.07}}], "agreement_between_methods": {"about": "Each is against HSE06. The overlap is 1 − Σ|s − s′|/Σ(|s| + |s′|) over all atoms, and is 1 where their spins are the same. The counts and the mean are over the shells above that have a principal value of 5 MHz or more in HSE06, and the mean is of the changes' sizes, in the principal value whose axis lies nearest to that of HSE06's largest. DD-PBE0 has nearly HSE06's share of exact exchange in this host, so their agreement is little test.", "DD-PBE0": {"overlap_of_the_atoms'_spins": 1.0, "shells_with_the_same_sign_of_a": "1 of 1", "mean_change_in_the_largest_principal_value_percent": 0}, "r²SCAN": {"overlap_of_the_atoms'_spins": 0.97, "shells_with_the_same_sign_of_a": "1 of 1", "mean_change_in_the_largest_principal_value_percent": 33}, "PBEsol": {"overlap_of_the_atoms'_spins": 0.93, "shells_with_the_same_sign_of_a": "1 of 1", "mean_change_in_the_largest_principal_value_percent": 20}}, "host_crystal": {"space_group": "F-43m", "primitive_cell_Å": ["1.8049 -1.8049 0.0000", "-1.8049 0.0000 -1.8049", "1.8049 1.8049 0.0000"], "supercell_matrix": [[-3, 0, 3], [-3, 0, -3], [-3, -6, -3]], "nearest_image_Å": 10.8}, "run_times": ["a rough start in PBEsol or PBEsol+U, an HSE06 relaxation, and the couplings in HSE06 and then in the three other methods, in VASP (216 atoms): 2,207 s on 16 vCPUs (AMD EPYC)."]}